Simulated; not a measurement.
{"formula": "TbS2", "space_group": "P2_1/c", "property": "orbital make-up of the electronic states", "method": {"name": "r²SCAN, with Löwdin's projections of the states", "program": "our DFT code", "known_error": "In our tests on 61 crystals, our DFT code and VASP agreed within 0.05 eV on a centre and 1 point on a share nine times in ten, but another choice of orbitals often changes a share by 10 to 60% of itself, and typically moves a centre by 0.1 eV, or by 0.3 for an early metal's d and 0.7 for a metal's p."}, "notes": ["Our DFT code projects the states on free atoms' orbitals, made orthogonal by Löwdin's method, and our own script averages over energy, so counts and shares are approximate.", "A shell's centre is the mean energy of the middle 80% of its filled states, over all its element's atoms, and its marks are the means around their 10% and 90% points. Its count includes its share of the bonds, so a formally empty shell has one too.", "Energies are from the valence-band top, and states are counted down to −17 eV. A shell may have gaps between its marks, so its centre is a mean and needn't be a level. Weight in a distant band can pull a mark far out, and the centre too.", "The shares of the highest filled and the lowest empty state are means over any states that are degenerate with them. Those within 0.3 eV can differ, since a flatter band nearby can outweigh that state.", "The rest of the states lies in shells that aren't named, such as most elements' outer s, or in no orbital, as between the atoms. Most metals' empty p shells aren't projected on, so their neighbours' counts and shares take in part of that weight.", "The d shell of Tb is wide enough to take in part of the neighbours' states, so its weight in the filled states can be too high.", "The remaining notes are on the crystal's structure and ground state.", "Tb is calculated as trivalent, with its 4f electrons held in the core, so their moment and levels are left out. Its PAW file is pslibrary's, regenerated with an added f projector that was set by agreement with VASP."], "values": {"filled_shells": {"Tb 5d": {"electrons_per_atom": 1.9, "centre_eV": null, "lower_mark_eV": null, "upper_mark_eV": -1.8}, "S 3p": {"electrons_per_atom": 4.5, "centre_eV": -3.19, "lower_mark_eV": -5.7, "upper_mark_eV": -1.3}}, "shares_within_0.3_eV_of_the_valence_band_top_percent": {"S 3p": 89, "Tb 5d": 5, "the rest": 7}, "shares_within_0.3_eV_of_the_conduction_band_bottom_percent": {"Tb 5d": 88, "S 3p": 3, "the rest": 8}, "shares_of_the_highest_filled_state_percent": {"S 3p": 89, "Tb 5d": 5, "the rest": 6}, "shares_of_the_lowest_empty_state_percent": {"Tb 5d": 90, "S 3p": 1, "the rest": 9}}, "structure": {"cell": {"a": 7.911, "b": 3.918, "c": 7.863, "beta": 90.13}, "sites": [["Tb", "4e", 0.2249, 0.2116, 0.3709], ["S", "4e", 0.1315, 0.7385, 0.1256], ["S", "4e", 0.4967, 0.6604, 0.3897]], "relaxed_in": "r²SCAN", "starting_structure": "a calculated one from the Materials Project"}, "ground_state": {"method": "r²SCAN", "program": "our DFT code", "energy_above_hull_meV_per_atom": 0, "magnetic_order_without_4f_moments": "none"}, "notes_on_the_results": {"notes": ["Part of Tb 5d lies far down, among the s bands, which pull its lower mark down to −12.5 eV, and can pull its centre too, which comes out at −4.36 eV, so neither is given as a value.", "The remaining notes are on the crystal's structure and ground state.", "At its size, the gap in r²SCAN is typically 20 to 40% too narrow, by our tests, and can be under half the real one."]}, "run_times": {"this_property": ["Our DFT code, r²SCAN single point with density of states (12 atoms, 128 k-points, 686-point k-mesh for the density of states): 25 s on 16 vCPUs (AMD EPYC)."]}}